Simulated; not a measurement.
{"formula": "Ni3Pt13", "space_group": "Amm2", "property": "orbital make-up of the electronic states", "method": {"name": "r²SCAN, with Löwdin's projections of the states", "program": "our DFT code", "known_error": "In our tests on 61 crystals, our DFT code and VASP agreed within 0.05 eV on a centre and 1 point on a share nine times in ten, but another choice of orbitals often changes a share by 10 to 60% of itself, and typically moves a centre by 0.1 eV, or by 0.3 for an early metal's d and 0.7 for a metal's p."}, "notes": ["Our DFT code projects the states on free atoms' orbitals, made orthogonal by Löwdin's method, and our own script averages over energy, so counts and shares are approximate.", "A shell's centre is the mean energy of the middle 80% of its filled states, over all its element's atoms, and its marks are the means around their 10% and 90% points. Its count includes its share of the bonds, so a formally empty shell has one too.", "Energies are from the Fermi level, and states are counted down to −12 eV. A shell may have gaps between its marks, so its centre is a mean and needn't be a level. Weight in a distant band can pull a mark far out, and the centre too.", "Densities of states are of both spins, and are converged to about 5%, except beside narrow peaks and in dips. Those at the Fermi level are averaged over about 0.1 eV, so beside a steep edge they take in its tail.", "The rest of the states lies in shells that aren't named, such as most elements' outer s, or in no orbital, as between the atoms. Most metals' empty p shells aren't projected on, so their neighbours' counts and shares take in part of that weight.", "These states are calculated without spin–orbit coupling, which would split Pt 5d.", "The remaining notes are on the crystal's structure and ground state.", "r²SCAN can give a metal moments that are too large, or that the real one lacks, and can choose the wrong order."], "values": {"filled_shells": {"Ni 3d": {"electrons_per_atom": 8.6, "centre_eV": -2.28, "lower_mark_eV": -4.4, "upper_mark_eV": -0.7}, "Pt 5d": {"electrons_per_atom": 9.0, "centre_eV": -3.5, "lower_mark_eV": -6.2, "upper_mark_eV": -0.7}}, "states_at_the_fermi_level_per_eV_per_atom": 1.11, "mean_states_per_eV_per_atom_in_ranges_from_the_fermi_level": {"−1.5 to 0 eV": 1.35, "−0.3 to 0 eV": 1.25, "0 to 0.3 eV": 1.01, "0 to 1.5 eV": 0.6}, "shares_at_the_fermi_level_percent": {"Pt 5d": 74, "Ni 3d": 20, "the rest": 6}, "states_at_the_fermi_level_per_eV_per_atom_of_its_element": {"Ni 3d": 1.17, "Pt 5d": 1.0}}, "structure": {"cell": {"a": 7.758, "b": 7.778, "c": 7.756}, "sites": [["Ni", "2a", 0, 0, 0], ["Ni", "4c", 0.2497, 0, 0.2507], ["Pt", "2a", 0, 0, 0.4912], ["Pt", "2b", 0.5, 0, 0.0093], ["Pt", "2b", 0.5, 0, 0.4981], ["Pt", "4c", 0.2445, 0, 0.752], ["Pt", "4d", 0, 0.242, 0.246], ["Pt", "4e", 0.5, 0.248, 0.2526], ["Pt", "8f", 0.2455, 0.2457, 0.001]], "relaxed_in": "r²SCAN", "starting_structure": "a calculated one from the Alexandria database"}, "ground_state": {"method": "r²SCAN", "program": "our DFT code", "energy_above_hull_meV_per_atom": 23, "magnetic_order": "ferromagnetic"}, "notes_on_the_results": {"notes": ["Within 1.5 eV of the Fermi level the density of states, per eV and atom and averaged over about 0.1 eV, is highest (1.52) at −1.30 eV. Within 1.5 eV of the Fermi level it is lowest (0.26) at the upper end of that range."]}, "run_times": {"this_property": ["Our DFT code, r²SCAN single point with density of states (16 atoms, 245 k-points, 1,296-point k-mesh for the density of states, spin-polarised): 4.4 min on 16 vCPUs (AMD EPYC)."]}}